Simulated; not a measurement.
{"property": "binding of a point defect to a dislocation", "host": "GaP", "host_structure": "zinc-blende", "dislocation": "Lomer edge dislocation", "burgers_vector": "1/2⟨110⟩, 3.86 Å long", "line": "⟨110⟩", "glide_plane": "{001}", "core": "P core", "form": "5/7 ring (rings as seen along the line)", "defect": "Ge in place of P", "series": ["Substitutes for P, and its vacancy, at the Lomer edge dislocation (P core) in GaP, by defect", "Ge in place of P at the dislocations of GaP, by dislocation"], "definition": "The defect's energy in the perfect crystal less that at its best place found at the core, each over the same cell without it, so that a positive value means attraction. The defect is defined by the atoms added and removed, and may take any shape. The main value has the Fermi level at the middle of each method's own gap, and on each side the charge that HSE06 makes stable there, among those found. The cores' own bands keep their filling.", "cell": "A periodic cell of 560 atoms, 15.4 Å long along the line, has two straight dislocations of opposite sign. Each lies 19 Å from the nearest other, and the cell was strained to cancel its mean stress, except along the line. The two cores are chemically unlike, and can carry opposite charges, which shifts each one's electrostatic potential. One dislocation takes the defect.", "method": "Plane-wave PAW DFT in our DFT code, at 0 K, with no vibrations or spin–orbit coupling. Every run has a cutoff of 330 eV (the middle of its fade, and below the program's default for many elements) and Gaussian smearing of 0.01 eV. r²SCAN relaxed the structures, at its own lattice. The values in HSE06 and a dielectric-dependent r²SCAN hybrid (10.7% exact exchange, which is 1/ε∞ in r²SCAN) are single points on those. Each supercell's energy follows our DFT code's search for lower electronic states, magnetic ones included. The reference is a perfect supercell of 576 atoms with the same length along the line. Forces are under 0.02 eV/Å, at the k-point (¼, ¼, ¼). Charged cells have Kumagai and Oba's correction, with r²SCAN's static permittivity (a mean of 11.4), and the two cells are aligned by the potential at the atoms farthest from the cores. A charge counts only where our own test finds its carriers bound to the defect, and not spread through the cell or along a core. A carrier that only a hybrid's own relaxation would trap is missed.", "search": "At the core the learned potential PET-MAD made 57 relaxations, from unlike sites and from random leaps. At each charge of the main search another learned potential relaxed 37 starts. DFT relaxed 13 structures: the lowest of those and some sites picked for their strain or bonding, and at other charges its own lowest and some with a bond opened. The perfect crystal was searched likewise, with 5 in DFT.", "known_errors": "This kind of calculation missed its small check against measurements. In Si, r²SCAN binds neutral O 44% and neutral B 90% more strongly than measured, and neutral Au 53% more weakly, though measurements average over sites. A weaker check of sites, mostly against images of nitride alloys, passed with 9 of 10: in eight cases in GaN, AlN and diamond (four from one experiment) r²SCAN puts the solute on the observed side of the core, as its size alone would, and in GaN it picks the dislocation that gathers more Al, but not the one that gathers more Mg. Binding energies in other hosts, and the charge levels, are unchecked. In 15 repeats, a cell with 1.8 times the atoms changed r²SCAN's binding by 0.025 eV (3%) on average, and by up to 0.08 eV (20%) for a charged dopant in GaAs. In 5, a longer line changed it by 0.016 eV (1%) on average. In 29 random cases, two searches from different seeds, one twice as wide and neither with exchanges of atoms, gave main values within 0.05 eV in 25. For a vacancy and an interstitial in SiC they differed by 0.6 and 0.7 eV (19 and 66%). In 6 cases the energy at some charge differed by over 0.1 eV, so the other charges and the levels are less sure. On 67 bindings in 14 semiconductors, r²SCAN in VASP differed by 0.024 eV (2%) on average, and at most by 0.18 eV (43%), for Cu in InP. That leaves out five in which VASP ended in another spin state, and those in which it gave no value. In 58 tests of r²SCAN, PBEsol and RPBE on small cells, these settings gave forces within 0.5% of those at 600 eV with the default cores.", "doubts": ["A charged defect's binding here includes the electrostatic potential of a charged line, which depends on the distance to the other core, and in a real crystal on its screening.", "Some of these results are doubtful; see the notes after them."], "charge": {"at_the_core": -1, "in_the_perfect_crystal": -1}, "binding_energy_eV": {"r²SCAN": 0.9, "HSE06": 0.93, "dielectric-dependent r²SCAN hybrid": 0.93}, "agreement": "All find attraction. They span 0.03 eV, or 3% of their mean size.", "by_charge": {"+3": {"r²SCAN at the core": "not calculated", "r²SCAN in the perfect crystal": "leaves holes in a band"}, "+1": {"r²SCAN at the core": "leaves holes in a band", "r²SCAN in the perfect crystal": "4 Ga at 2.38–2.45 Å, 0.0 μB"}, "0": {"r²SCAN at the core": "leaves holes in a band", "r²SCAN in the perfect crystal": "4 Ga at 2.38–2.43 Å, 1.0 μB"}, "−1": {"r²SCAN at the core": "4 Ga at 2.42–2.46 Å, 0.0 μB", "r²SCAN in the perfect crystal": "4 Ga at 2.37 Å, 0.0 μB", "binding_eV": {"r²SCAN": 0.9, "HSE06": 0.93}}}, "charge_levels": {"about": "Transitions between the charges that count, in eV above the perfect crystal's valence edge, so with no shallow, hydrogen-like ones. HSE06 has only the charges that r²SCAN makes stable, or nearly so, in or near its gap, at the core or in the crystal. The core's are given only within the window in which the clean core stays neutral, as judged by the clean array's bands and by opening a bond to trap two carriers.", "r²SCAN": {"crystal's_gap": 1.85, "in_the_perfect_crystal": {"0/−1": 0.12}, "window": [0.34, 1.14], "at_the_core": "none found", "binding_eV_with_the_Fermi_level_at_the_window's_ends": [0.9, 0.9]}, "HSE06": {"crystal's_gap": 2.23, "in_the_perfect_crystal": {"0/−1": 0.22}, "window": [0.37, 1.59], "at_the_core": "none found", "binding_eV_with_the_Fermi_level_at_the_window's_ends": [0.93, 0.93]}}, "by_place": {"about": "r²SCAN's binding at each unlike place that it relaxed, with the charge −1 there and in the perfect crystal. ", "columns": ["x from the core's middle (Å)", "y", "the clean site's volume (% over the crystal's)", "nearest atoms", "binding (eV)"], "rows": [[0.0, -4.9, 8.7, "4 Ga at 2.42–2.46 Å", 0.9], [-1.2, 1.0, 0.9, "1 P + 3 Ga at 2.35–2.39 Å", 0.89], [2.2, -2.2, 11.5, "4 Ga at 2.40–2.50 Å", 0.89], [-9.7, -7.9, -0.1, "4 Ga at 2.36–2.38 Å", 0.0, "between the dislocations"], [0.0, 3.9, -10.9, "4 Ga at 2.30–2.31 Å", -0.46]]}, "structures_in_r²SCAN": {"about": "Of the main states. Atoms are given in Å from the guest, with z along the line, and at the core y normal to {001}. The crystal's nearest neighbours are 2.36 Å apart. A Löwdin charge depends on its basis, and suits only a comparison of the two places.", "clean_core": {"period_ang": 3.86, "in_7.71_ang_of_line": {"rings_of_3_4_5_or_7_atoms": {"5": 4, "7": 4}, "atoms_without_their_four_usual_neighbours": {"P bonded to 3 Ga and 1 P": 4}}, "shortest_and_longest_bonds_ang": {"Ga–P": [2.26, 2.55], "P–P": [2.24, 2.24]}, "least_and_greatest_bond_angle_deg": [94, 128]}, "at_the_core": {"ang_from_the_core's_middle": 4.9, "side": "away from the extra half-plane (stretched)", "clean_site's_Voronoi_volume_percent_over_the_crystal's": 8.7, "clean_site's_neighbours": {"Ga": 4}, "electron's_potential_energy_at_the_clean_site_over_the_far_atoms'_eV": -0.59, "nearest_atoms": "4 Ga at 2.42–2.46 Å", "ang_off_its_site": 0.01, "host_atoms_that_moved_over_0.3_bonds": 0, "Lowdin_charge_e": -0.15, "moment_added_to_the_cell_muB": 0.0, "charge_correction_eV": 0.06, "atoms": ["Ge 0.00 0.00 0.00", "Ga 0.00 1.45 -1.93", "Ga 0.00 1.45 1.93", "Ga 1.98 -1.46 0.00", "Ga -1.98 -1.46 0.00", "P 0.00 0.02 3.87", "P 0.00 0.02 -3.88", "P 1.95 -2.91 -1.93", "P 1.95 -2.91 1.93", "P -1.95 -2.91 1.93", "P -1.95 -2.91 -1.93", "P -4.02 -0.11 0.00", "P 4.03 -0.11 0.00", "P -2.22 2.76 -1.95", "P 2.22 2.76 1.94", "P -2.22 2.76 1.94", "P 2.22 2.76 -1.95"]}, "in_the_perfect_crystal": {"nearest_atoms": "4 Ga at 2.37 Å", "ang_off_its_site": 0.0, "host_atoms_that_moved_over_0.3_bonds": 0, "Lowdin_charge_e": -0.18, "moment_added_to_the_cell_muB": 0.0, "charge_correction_eV": 0.07, "atoms": ["Ge 0.00 0.00 0.00", "Ga -1.12 0.79 -1.94", "Ga -1.12 0.79 1.94", "Ga 2.24 0.79 0.00", "Ga 0.00 -2.37 0.00", "P -0.01 0.01 -3.87", "P -0.01 0.01 3.87", "P 2.25 3.16 0.00", "P -2.23 -3.17 0.00", "P 3.37 0.01 1.93", "P 3.37 0.01 -1.93", "P -1.13 3.16 1.95", "P -3.36 0.01 -1.95", "P -1.13 3.16 -1.95", "P -3.36 0.01 1.95", "P 1.12 -3.18 -1.93", "P 1.12 -3.18 1.93"]}}, "notes_on_the_results": {"doubts": ["So whatever happens over about 5 Å from a core may owe more to the cell than to a lone dislocation."]}, "run_times": ["r²SCAN relaxation of the host alone in the dipole's cell, with a search for lower electronic states, in our DFT code (560 atoms): 37 s on one H200.", "a search of a defect's sites and shapes, with the learned potential PET-MAD, 2 runs (560 to 576 atoms): 170 to 263 s each on 16 vCPUs (AMD EPYC).", "r²SCAN relaxation of the defect in the dipole's cell, with a search for lower electronic states, in our DFT code, 13 runs (560 atoms): 40 to 92 s each on one H100.", "relaxations with a learned potential, and not DFT, 7 runs (560 to 576 atoms): 3 to 12 s each on one shared H100.", "HSE06 single point of the defect in the dipole's cell, with a search for lower electronic states, in our DFT code (560 atoms): 88 s on one H100.", "HSE06 single point of the host alone in the dipole's cell, with a search for lower electronic states, in our DFT code (560 atoms): 84 s on one H200.", "r²SCAN relaxation of carriers that the clean core traps, in the dipole's cell, with a search for lower electronic states, in our DFT code, 2 runs (560 atoms): 68 to 69 s each on one H200.", "dielectric-dependent r²SCAN hybrid single point of the defect in the dipole's cell, with a search for lower electronic states, in our DFT code (560 atoms): 109 s on one H100.", "dielectric-dependent r²SCAN hybrid single point of the host alone in the dipole's cell, with a search for lower electronic states, in our DFT code (560 atoms): 104 s on one H200.", "r²SCAN relaxation of the host alone in the perfect supercell, with a search for lower electronic states, in our DFT code (576 atoms): 35 s on one H200.", "r²SCAN relaxation of the defect in the perfect supercell, with a search for lower electronic states, in our DFT code, 4 runs (576 atoms): 44 to 85 s each on one H200.", "r²SCAN relaxation of the defect in the perfect supercell, with a search for lower electronic states, in our DFT code (576 atoms): 72 s on one H100.", "HSE06 single point of the defect in the perfect supercell, with a search for lower electronic states, in our DFT code, 3 runs (576 atoms): 83 to 240 s each on one H200.", "HSE06 single point of the host alone in the perfect supercell, with a search for lower electronic states, in our DFT code (576 atoms): 79 s on one H200.", "dielectric-dependent r²SCAN hybrid single point of the defect in the perfect supercell, with a search for lower electronic states, in our DFT code (576 atoms): 116 s on one H200.", "dielectric-dependent r²SCAN hybrid single point of the host alone in the perfect supercell, with a search for lower electronic states, in our DFT code (576 atoms): 112 s on one H200."]}